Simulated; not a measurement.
{"formula": "V2Se", "space_group": "C2/m", "property": "Bader charges", "method": {"name": "r²SCAN, with Bader's analysis of the density", "program": "our DFT code", "known_error": "In our tests on over 100 crystals, our DFT code's and VASP's mean charges of an element differed by 0.01 e in the median, and by about 0.3 e at most, in perchlorates, where our DFT code's match a calculation with all the electrons."}, "notes": ["Sites are numbered by element in the order of the structure's list, and are given only where an element's atoms differ by 0.05 e or more.", "A Bader charge is not an oxidation state: in a salt it's usually smaller, and in an alloy it also counts how the atoms share the space.", "Our own script averages the atoms' charges, and gives any maximum of the density on a bond between two like atoms of a non-metal or metalloid to those atoms.", "Electrons between the atoms, as in an electride, count as an atom's unless the density has a maximum there.", "The remaining notes are on the crystal's structure and ground state.", "r²SCAN can give a metal moments that are too large, or that the real one lacks, and can choose the wrong order.", "r²SCAN's large moments on V made several metals' volumes over 5% too large in our tests."], "values": {"mean_charges_e": {"V": 0.54, "Se": -1.09}, "charges_of_unlike_sites_e": {"V1": 0.28, "V2": 0.96, "V3": 0.39, "V4": 0.54, "Se1": -1.12, "Se2": -1.06}, "mean_basin_volumes_Å3": {"V": 12.6, "Se": 22.6}}, "structure": {"cell": {"a": 13.33, "b": 3.294, "c": 8.713, "beta": 86.57}, "sites": [["V", "4i", 0.0834, 0, 0.0871], ["V", "4i", 0.2104, 0, 0.3618], ["V", "4i", 0.2618, 0, 0.883], ["V", "4i", 0.4099, 0, 0.1451], ["Se", "4i", 0.1489, 0, 0.6435], ["Se", "4i", 0.4278, 0, 0.6973]], "relaxed_in": "r²SCAN", "starting_structure": "a calculated one from the Alexandria database"}, "ground_state": {"method": "r²SCAN", "program": "our DFT code", "energy_above_hull_meV_per_atom": 115, "magnetic_order": "antiferromagnetic"}, "run_times": {"this_property": ["Our DFT code, r²SCAN single point with Bader charges (24 atoms, 240 k-points, spin-polarised): 4.0 min on 16 vCPUs (AMD EPYC)."]}}